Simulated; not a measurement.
{"formula": "BiCuPtS3", "space_group": "P2_12_12_1", "property": "point defect", "of": {"defect": "Cu vacancy"}, "method": {"name": "DD-RSH-CAM supercell at one k-point, with the atoms held where r²SCAN left them after a search in PBEsol, and corrected for its size", "program": "VASP 6.6.1, with our DFT code for the band gap and the permittivities, and pydefect 0.10.1 for the correction"}, "notes": ["Charges from +1 to −1 were calculated, in a supercell of 96 atoms whose images lie 12.6 Å apart. There, at one mean-value k-point, away from Γ, VASP relaxed six defect structures with PBEsol, and then, with r²SCAN, the best at each charge that the defect held. A relaxation stops, often at its first step in the second functional, once it is predicted to gain under 4 meV more in the first or 8 meV in the second, and that gain is counted. One that runs out of steps may have up to 50 meV left. The size correction (after Kumagai and Oba) uses a static permittivity of 26 to 30 by axis.", "This method can miss carriers that trap themselves on low-spin Co in its oxides, so it may miss one on Pt here, and a shallow level may in truth be deep.", "A shallow level's depth isn't the hybrid's own, since the model takes its mass and permittivity from the study in r²SCAN.", "The remaining notes are on the crystal's structure and ground state.", "The ground state's band edges weren't searched for again with spin–orbit coupling, so its gap with that may be too wide. The ground state's two gaps alone don't show whether spin–orbit coupling has inverted the bands.", "r²SCAN puts Cu's and Ag's filled d levels too high, so such a compound's gap is typically 0.6 to 1.1 eV too narrow, and can close.", "With spin–orbit coupling a gap in r²SCAN is usually too narrow, unless the bands are inverted, so it needn't be nearer the real one than the gap without."], "caution": "Some of these results are doubtful; see the notes after them.", "values": {"host_band_gap_eV": 1.34, "stable_charges": [0, -1], "transition_levels": [{"charges": "0/-1", "above_valence_band_eV": 0.01, "below_conduction_band_eV": 1.33, "kind": "shallow acceptor"}]}, "structure": {"cell": {"a": 4.951, "b": 7.755, "c": 12.642}, "sites": [["Bi", "4a", 0.0901, 0.1191, 0.1307], ["Cu", "4a", 0.0226, 0.119, 0.4389], ["Pt", "4a", 0.0049, 0.6324, 0.7496], ["S", "4a", 0.2342, 0.6357, 0.9127], ["S", "4a", 0.2392, 0.1266, 0.9109], ["S", "4a", 0.2379, 0.3809, 0.704]], "relaxed_in": "r²SCAN", "starting_structure": "a calculated one from the Materials Project"}, "ground_state": {"method": "r²SCAN", "program": "our DFT code", "energy_above_hull_meV_per_atom": 0, "magnetic_order": "none"}, "notes_on_the_results": {"notes": ["VASP then ran DD-RSH-CAM on two of the defect's structures and on the perfect cell, with the atoms held. Those are the states that were stable in r²SCAN or might become so, and the hybrid hasn't tested any other charge. The valence-band top is the perfect cell's highest level, moved by r²SCAN's step from its k-point to the true top, and the gap of 1.3 eV is DD-RSH-CAM's by our DFT code. These values leave out spin–orbit coupling, which narrows the ground state's gap by 0.21 eV. DD-RSH-CAM's share of exact exchange falls from 100% at short range to 6% at long range, which is the inverse of the crystal's electronic permittivity, and is half way between at 0.4 Å. Where a band edge is made of d levels whose shell isn't full, DD-RSH-CAM's gap can be far too wide: by 1 to 3 eV in the monoxides from MnO to NiO (Liu et al., 2020, J. Phys.: Condens. Matter 32, 015502). In our tests it is 0.7 eV too wide in TiO₂, whose shell is empty, and in LiCoO₂, whose cobalt has no moment, it is 6.5 eV where HSE06 gives 4.2. In our tests DD-RSH-CAM gives Cu₂O its measured gap, but makes those of CuCl, CuBr and CuI 0.5 to 0.8 eV too wide.", "As the Fermi level rises through the gap, the defect's charge goes from 0 to −1. (0/−1) is shallow: no deeper state of its hole was found, and a hydrogen-like model with a calculated band mass of 0.7 free-electron masses binds it by roughly 0.012 eV. No positive state was found to be stable in the gap.", "Counting from the valence-band top, the study from r²SCAN's energies, in HSE06's gap of 1.3 eV, has (0/−1) shallow, about 0.012 eV from the valence-band top by a hydrogen-like model.", "At a charge of −1, its 4 nearest S (at first 2.28 Å away) move about 0.05 Å inwards.", "In DD-RSH-CAM some of the charge is in a band at a charge of 0, so that state is left out.", "These further numbers aren't settled. A state at a charge of 0 isn't counted, since some of the charge is in a band. If it is counted, then by DD-RSH-CAM's own states, at 0 and −1, (0/−1) lies 0.14 eV above the valence-band top. The energy of so spread a hole depends on the cell. At its one k-point, the perfect crystal's highest filled level lies 0.07 eV below the valence-band top, and the hole gains up to 0.09 eV by exchange with itself."], "on_the_method": {"known_error": "This sort of defect wasn't checked systematically, but donors' levels deeper than 0.1 eV were 0.4 eV from measured ones on average, and anion vacancies' 0.2 eV."}}, "run_times": {"this_property": ["Our DFT code, r²SCAN DFPT permittivity and Born charges with their ground state (24 atoms, 96 k-points, 288-point k-mesh for the density and further k-points of its own for the field's response): 5.6 min on 16 vCPUs (AMD EPYC).", "Our DFT code, RPA@r²SCAN dielectric matrix at one q-point with its ground state (24 atoms, 2 k-points, 2,025 empty bands, 150 eV screening cutoff): 95 s on 16 vCPUs (AMD EPYC).", "Our DFT code, DD-RSH-CAM single point (24 atoms, 54 k-points): 5.8 min on 32 vCPUs (AMD EPYC).", "Our DFT code, DD-RSH-CAM's screened stand-in single point with band energies (24 atoms, 54 k-points, bands at 7 k-points): 8.5 min on 32 vCPUs (AMD EPYC).", "Our DFT code, r²SCAN single point (24 atoms, 24 k-points): 28 s on 4 vCPUs (AMD EPYC).", "Our DFT code, HSE06 single point with band energies (24 atoms, 54 k-points, bands at 7 k-points): 7.6 min on 32 vCPUs (AMD EPYC).", "Our DFT code, r²SCAN single point with band energies (24 atoms, 48 k-points, bands at 4 k-points): 53 s on 4 vCPUs (AMD EPYC).", "Our DFT code, r²SCAN DFPT Γ-point phonons, permittivity and Born charges with their ground state (24 atoms, 96 k-points, 288-point k-mesh for the density and further k-points of its own for the field's response): 14 min on 16 vCPUs (AMD EPYC).", "pydefect, finite-size charge corrections, 6 runs: 2 to 3 s each on 4 vCPUs, summing to 14 s.", "Its runs, timed or not, include those on the perfect crystal, and the semilocal search for the defect's structures."]}}